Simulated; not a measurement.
{"formula": "Au3Sn2Si", "space_group": "C2/c", "property": "electric field gradients and quadrupole couplings", "method": {"name": "r²SCAN", "program": "dft", "known_error": "These runs use's own PAW data, which differ from the ground state's."}, "notes": ["The gradients are for atoms at rest. Vzz is the tensor's principal value of largest size. A coupling is the size of eQVzz/h, for the isotope's tabulated quadrupole moment Q (Stone, IAEA, INDC(NDS)-0833, 2021). A site's number counts its element's sites in the structure's order.", "Spin–orbit coupling is left out, which can move the gradients at and beside Au and Sn. In our tests it moved some heavy elements' by next to nothing, and Bi's in Bi₂Se₃ by over half."], "caution": "Some of these results are doubtful; see the notes after them.", "values": {"sites": {"Au1": {"Vzz_1e21_V_per_m2": -18.2, "asymmetry": 0.85, "Vzz_axis": "along b (towards a neighbouring Si)", "isotope": "197Au", "quadrupole_coupling_size_MHz": 240, "highest_NQR_line_MHz": 134}, "Au2": {"Vzz_1e21_V_per_m2": -14.7, "asymmetry": 0.78, "Vzz_axis": "at 34° to its shortest bond (to Si)", "isotope": "197Au", "quadrupole_coupling_size_MHz": 194, "highest_NQR_line_MHz": 106}, "Sn": {"Vzz_1e21_V_per_m2": -13.0, "asymmetry": 0.2}, "Si": {"Vzz_1e21_V_per_m2": -4.34, "asymmetry": 0.46}}}, "structure": {"cell": {"a": 10.906, "b": 8.777, "c": 6.542, "beta": 118.98}, "sites": [["Au", "4e", 0, 0.1775, 0.25], ["Au", "8f", 0.1391, 0.3523, 0.0494], ["Sn", "8f", 0.1707, 0.0367, 0.0832], ["Si", "4e", 0, 0.4567, 0.25]], "relaxed_in": "r²SCAN", "starting_structure": "a calculated one from the Alexandria database"}, "ground_state": {"method": "r²SCAN", "program": "dft", "energy_above_hull_meV_per_atom": 84, "magnetic_order": "none"}, "notes_on_the_results": {"notes": ["By Löwdin's projections in the DFT code, Au1's d orbitals hold 9.61 electrons, and dxy + dx²−y² − (dxz + dyz)/2 − dz² is +0.07, with z along the axis of Vzz; Au2's d orbitals hold 9.58 electrons, and dxy + dx²−y² − (dxz + dyz)/2 − dz² is +0.04, with z along the axis of Vzz. These counts move charge from anions to cations, so they compare only between sites with like neighbours, and to about 0.03 electron. A positive imbalance makes Vzz more positive, but uneven p orbitals, which aren't counted, often outweigh it.", "The gradient at Au1 and Au2 is less sure than the known error says. Those of linear gold(I) were 11 to 38% too small, and those of square-planar gold(III) up to 1.9 mm/s off, most of all where the measured one is near zero.", "At Sn and Si, a coarser mesh of k-points may change the gradient by up to a quarter, or by 0.04 × 10²¹ V/m² where it is small.", "Where the asymmetry is near 1, Vzz's sign and axis say little."]}, "run_times": {"this_property": ["r²SCAN single point with electric field gradients (12 atoms, 720 k-points): 40 s on 16 vCPUs (Intel Xeon).", "r²SCAN single point with electric field gradients on a coarser k-mesh as a check (12 atoms, 336 k-points): 49 s on 4 vCPUs (Intel Xeon).", "r²SCAN single point (12 atoms, 336 k-points): 22 s on 16 vCPUs (Intel Xeon).", "Together these used 20 vCPU-minutes."]}}